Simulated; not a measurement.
{"formula": "Ca3La2Mg4", "space_group": "P-3m1", "property": "plasma frequency and Fermi velocity", "method": {"name": "r²SCAN", "program": "The DFT code and BoltzTraP2 26.3.1", "known_error": "In our tests on 28 metals, its plasma frequencies missed the measured ones by 13% in the median and were mostly too high, most of all in the magnets Fe and FeSn, at 1.7 and 2.6 times the measured."}, "notes": ["BoltzTraP2 interpolated the bands from 619 irreducible k-points. The sums over the Fermi surface are at 300 K, without spin–orbit coupling. The plasma frequency is Drude's, unscreened. All electrons are taken to have one mean free path λ, which isn't calculated. Correlations that make electrons heavier are left out.", "These are the figures of the magnetic order that is given, and can change much with that order."], "caution": "The crystal's structure or ground state is in some doubt; see the notes after the results.", "structure": {"cell": {"a": 5.67, "c": 10.609}, "sites": [["Ca", "1a", 0, 0, 0], ["Ca", "2d", "1/3", "2/3", 0.4253], ["La", "2d", "1/3", "2/3", 0.7965], ["Mg", "2c", 0, 0, 0.3421], ["Mg", "2d", "1/3", "2/3", 0.1085]], "relaxed_in": "r²SCAN", "starting_structure": "a calculated one from the Alexandria database"}, "values": {"plasma_frequency_eV": 2.35, "rms_fermi_velocity_1e5_m_per_s": 2.74, "resistivity_times_mean_free_path_1e-16_ohm_m2": 26.6, "lowest_plasma_frequency_eV": 2.27, "highest_plasma_frequency_eV": 2.5, "resistivity_times_mean_free_path_along_best_axis_1e-16_ohm_m2": 23.7, "resistivity_times_mean_free_path_along_worst_axis_1e-16_ohm_m2": 28.4, "spin_polarisation_of_current_percent": -7}, "ground_state": {"method": "r²SCAN", "program": "dft", "energy_above_hull_meV_per_atom": 49, "magnetic_order": "ferromagnetic", "kind_of_order_is_decided_in_this_method": false}, "notes_on_the_results": {"notes": ["The plasma frequency is 2.27 eV in the ab plane and 2.50 along c, with a root mean square of 2.35.", "The resistivity times λ is 28.4 × 10⁻¹⁶ Ω m² in the ab plane and 23.7 along c, with a harmonic mean of 26.6.", "The mean plasma frequency is 1.60 eV for the majority spin and 1.72 eV for the minority spin, which add in squares. In these sums the two spins have 0.50 and 0.43 states per eV and atom, with root-mean-square velocities of 2.54 and 2.94 × 10⁵ m/s. With one relaxation time, the current's spin polarisation is 7%, in favour of the minority spin.", "The remaining notes are on the crystal's structure and ground state.", "The magnetic order is undecided, since a rougher run with opposed spins, which are slight within the atomic spheres, ended near or below parallel spins and wasn't followed up. DFT often gives a metal weak moments that the real one lacks, so this one's may not be real."]}, "run_times": {"this_property": ["r²SCAN single point with band energies, 7 runs (9 atoms, 375 k-points, spin-polarised): from 23 s (bands at 40 k-points) to 55 s (bands at 619 k-points) on 16 vCPUs (AMD EPYC), summing to 4.5 min.", "BoltzTraP2, band interpolation and Boltzmann transport, 4 runs (9 atoms): from 7 s (13 bands, 101 irreducible k-points) to 9 s (15 bands, 619 irreducible k-points) on 4 vCPUs (Intel Xeon), summing to 31 s.", "Together these used 75 vCPU-minutes."]}}